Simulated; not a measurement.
{"formula": "Mn(SeO4)2", "space_group": "C2/m", "property": "phonon spectrum", "method": {"name": "harmonic phonons by finite displacements in r²SCAN+rVV10", "program": "The DFT code for the forces and phonopy 4.13 for the dynamical matrices, with our own scripts for the force constants, their interpolation and the sums", "known_error": "In our tests of r²SCAN on magnetic insulators, mostly with a U, the highest optical frequency at Γ, without any longitudinal shift, was typically 1% from the measured one and at worst 35% (17 crystals), and the entropy, which lacks the spins' part, up to 22% too low (4). Those tests had phonopy's usual interpolation, and not this one, which hasn't been tested against measurement. It's least sure for the softest sound waves, which it can make too stiff or too soft, and so for the displacements, above all in layers, chains or molecules."}, "notes": ["The force constants are from frozen waves at 6 distinct wavevectors, on a superlattice that is at least 9 Å across. One further wave was calculated apart, and the interpolation doesn't use it.", "The LO–TO splitting is from Born charges and ε∞ found by perturbation theory with PBEsol+U, on the crystal as relaxed in PBEsol+U, with a U of 3.9 eV on Mn, so the longitudinal modes and the highest frequency are less sure than the rest.", "The optical frequencies at Γ are without the shift of the longitudinal modes.", "The sums over the modes are given whether or not the crystal survives to each temperature, and leave out anharmonicity, thermal expansion and the spins' part.", "An instability between the calculated wavevectors could be missed, as could a weak one to a uniform strain.", "The Debye temperature is that of a Debye spectrum with the same mean frequency, and can lie far from the usual one, which rests on the sound waves.", "Wavevectors q are in the reciprocal axes of the conventional cell.", "The remaining notes are on the crystal's structure and ground state.", "Without a U, the gap in r²SCAN+rVV10 of a compound with moments on an open d shell can be several times too narrow.", "r²SCAN+rVV10 can choose the wrong magnetic order, or give one to a crystal that really has none."], "caution": "Some of these results are doubtful; see the notes after them.", "structure": {"cell": {"a": 9.315, "b": 6.88, "c": 4.669, "beta": 99.77}, "sites": [["Mn", "2a", 0, 0, 0], ["Se", "4i", 0.2017, 0, 0.6599], ["O", "4i", 0.1675, 0, 0.2967], ["O", "4i", 0.373, 0, 0.7568], ["O", "8j", 0.1035, 0.1778, 0.7924]], "relaxed_in": "r²SCAN+rVV10", "starting_structure": "a calculated one from the Alexandria database"}, "values": {"has_imaginary_modes": false, "highest_frequency_cm-1": 1045, "optical_frequencies_at_gamma_cm-1": [64, 106, 131, 175, 182, 205, 210, 224, 233, 234, 289, 294, 301, 349, 380, 432, 450, 471, 485, 492, 504, 557, 717, 726, 765, 766, 792, 833, 1017, 1018], "highest_longitudinal_frequency_at_gamma_cm-1": 1045, "frequencies_at_zone_boundary_cm-1": {"q = (1/2, 1/2, 0)": [24, 33, 57, 57, 108, 131, 173, 200, 203, 205, 226, 227, 245, 282, 294, 301, 352, 377, 432, 454, 470, 484, 487, 536, 556, 716, 733, 766, 767, 804, 833, 1020, 1024], "q = (0, 0, 1/2)": [30, 65, 74, 80, 92, 139, 155, 173, 190, 209, 240, 247, 259, 262, 267, 325, 352, 365, 421, 458, 472, 480, 527, 559, 578, 718, 723, 767, 770, 796, 895, 1016, 1018], "q = (1, 0, 0)": [40, 49, 53, 66, 109, 135, 174, 195, 199, 217, 218, 232, 253, 264, 294, 299, 354, 374, 432, 460, 478, 478, 481, 555, 557, 711, 737, 766, 767, 800, 835, 1016, 1035], "q = (1/2, 1/2, 1/2)": [56, 69, 80, 88, 88, 144, 157, 174, 183, 210, 249, 253, 253, 257, 276, 314, 346, 366, 427, 451, 476, 478, 532, 536, 585, 719, 725, 768, 772, 799, 878, 1019, 1019], "q = (1, 0, 1/2)": [64, 82, 84, 86, 94, 143, 159, 174, 181, 210, 241, 247, 257, 262, 287, 307, 339, 368, 432, 455, 476, 477, 507, 541, 594, 718, 726, 769, 773, 797, 868, 1021, 1021]}, "dispersion_cm-1": {"(ζ, 0, 0)": {"ζ = 0": [0, 0, 0, 64, 106, 131, 175, 182, 205, 210, 224, 233, 234, 289, 293, 301, 351, 380, 432, 450, 471, 485, 492, 541, 557, 717, 726, 765, 767, 820, 833, 1017, 1044], "ζ = 1/2*": [27, 32, 42, 72, 106, 132, 171, 194, 202, 207, 224, 230, 241, 278, 298, 298, 353, 377, 433, 454, 472, 484, 486, 546, 559, 714, 732, 765, 767, 810, 835, 1016, 1039], "ζ = 1": [40, 49, 53, 66, 109, 135, 174, 195, 199, 217, 218, 232, 253, 264, 294, 299, 354, 374, 432, 460, 478, 478, 481, 555, 557, 711, 737, 766, 767, 800, 835, 1016, 1035]}, "(0, ζ, 0)": {"ζ = 0": [0, 0, 0, 64, 108, 131, 175, 182, 205, 210, 224, 233, 249, 289, 295, 301, 349, 380, 432, 450, 477, 485, 492, 504, 557, 717, 742, 765, 766, 792, 833, 1017, 1018], "ζ = 1/2*": [25, 40, 48, 59, 110, 134, 173, 196, 199, 211, 225, 226, 255, 276, 297, 299, 352, 377, 432, 454, 469, 479, 488, 534, 556, 715, 739, 766, 767, 794, 834, 1015, 1024], "ζ = 1": [40, 49, 53, 66, 109, 135, 174, 195, 199, 217, 218, 232, 253, 264, 294, 299, 354, 374, 432, 460, 478, 478, 481, 555, 557, 711, 737, 766, 767, 800, 835, 1016, 1035]}, "(0, 0, ζ)": {"ζ = 0": [0, 0, 0, 64, 106, 131, 175, 182, 210, 220, 224, 233, 234, 289, 293, 318, 380, 388, 442, 450, 471, 485, 495, 557, 587, 717, 726, 765, 768, 833, 882, 1017, 1018], "ζ = 1/4*": [37, 41, 63, 96, 105, 146, 151, 170, 182, 214, 236, 237, 257, 270, 288, 315, 361, 392, 412, 469, 475, 486, 501, 556, 587, 717, 725, 764, 770, 811, 893, 1016, 1018], "ζ = 1/2": [30, 65, 74, 80, 92, 139, 155, 173, 190, 209, 240, 247, 259, 262, 267, 325, 352, 365, 421, 458, 472, 480, 527, 559, 578, 718, 723, 767, 770, 796, 895, 1016, 1018]}}, "density_of_states": {"bin_width_cm-1": 100, "percent_of_modes": [12, 14, 19, 9, 14, 7, 0, 14, 4, 0, 6]}, "mean_frequency_cm-1": 415, "mean_frequency_by_element_cm-1": {"Mn": 319, "Se": 312, "O": 453}, "debye_temperature_of_the_mean_frequency_K": 797, "widest_gap_cm-1": 119, "branch_groups": [{"branches": 16, "range_cm-1": [0, 325], "kinetic_energy_percent": {"O": 64, "Se": 26, "Mn": 10}}, {"branches": 3, "range_cm-1": [339, 442], "kinetic_energy_percent": {"O": 68, "Mn": 17, "Se": 15}}, {"branches": 6, "range_cm-1": [450, 635], "kinetic_energy_percent": {"O": 81, "Mn": 13}}, {"branches": 2, "range_cm-1": [711, 742], "kinetic_energy_percent": {"O": 79, "Se": 18}}, {"branches": 2, "range_cm-1": [764, 781], "kinetic_energy_percent": {"O": 92}}, {"branches": 2, "range_cm-1": [789, 896], "kinetic_energy_percent": {"O": 89, "Se": 11}}, {"branches": 2, "range_cm-1": [1015, 1045], "kinetic_energy_percent": {"O": 81, "Se": 19}}], "zero_point_energy_meV_per_atom": 77.2, "vibrational_free_energy_meV_per_atom": {"50 K": 77, "100 K": 75, "200 K": 65, "298 K": 48, "600 K": -38, "1000 K": -205}, "vibrational_entropy_J_per_K_mol_atoms": {"50 K": 2.2, "100 K": 6.0, "200 K": 13.4, "298 K": 19.7, "600 K": 33.9, "1000 K": 45.8}, "isochoric_heat_capacity_J_per_K_mol_atoms": {"50 K": 3.5, "100 K": 7.7, "200 K": 13.9, "298 K": 17.7, "600 K": 22.4, "1000 K": 23.9}, "isochoric_specific_heat_at_298_K_J_per_g_K": 0.57, "mean_on_site_force_constant_N_per_m": {"Mn": 437, "Se": 843, "O": 268}, "rms_displacement_along_one_axis_at_298_K_Å": {"Mn": 0.115, "Se": 0.115, "O": 0.142}, "rms_displacement_along_one_axis_at_0_K_Å": {"Mn": 0.044, "Se": 0.041, "O": 0.066}, "rms_displacement_by_axis_at_298_K_Å": {"Mn": {"a": 0.123, "b": 0.134, "c": 0.078}, "Se": {"a": 0.118, "b": 0.134, "c": 0.087}, "O": {"a": 0.137, "b": 0.168, "c": 0.114}}}, "ground_state": {"method": "r²SCAN+rVV10", "program": "dft", "energy_above_hull_meV_per_atom": 172, "magnetic_order": "antiferromagnetic"}, "notes_on_the_results": {"notes": ["For the interpolation, each force constant, apart from the dipoles' part, which is summed by Ewald's method, is shared among its pair's periodic images, with weights that fall as the seventh power of their distance, and the shares are then adjusted to meet Born and Huang's conditions of rotational invariance and zero stress. That leaves the modes at the superlattice's own wavevectors as they were calculated.", "Calculated apart, the lowest mode is 20 cm⁻¹ at q = (0, 2/5, 0), where the interpolation gives 21.", "The zone's boundary is listed only where a wave doubles the cell. The softest mode there has 46% of its kinetic energy on Se, 37% on O and 17% on Mn.", "The displacements are rough, since they rest on long waves that slide layers, chains or molecules past one another.", "The forces are those of its calculated antiferromagnetic order at 0 K.", "The dispersion's lines are in the reciprocal axes of the conventional cell, and run from Γ up to the wave that doubles the primitive cell. A point with * is interpolated, which is least sure for the lowest branches, and can make a real mode imaginary, or an imaginary one real. At ζ = 0 the longitudinal modes have their shift for that direction. On a superlattice under 10 Å across, a low mode with * can be off by half or more, as one was in our test of HfVGe.", "The remaining notes are on the crystal's structure and ground state.", "The crystal's relaxation moved far from the starting structure."]}, "run_times": {"this_property": ["r²SCAN+rVV10 single point, 102 runs (spin-polarised): from 26 s (22 atoms, 96 k-points) to 3.1 min (110 atoms, 24 k-points) on 16 vCPUs, summing to 81 min.", "PBEsol+U single point (22 atoms, 36 k-points, spin-polarised): 16 s on 4 vCPUs (AMD EPYC).", "PBEsol+U relaxation, 3 runs (22 atoms, spin-polarised): from 11 s (36 k-points, 2 steps) to 39 s (36 k-points, 23 steps) on 16 vCPUs (AMD EPYC), summing to 74 s.", "PBEsol+U single point with band energies, 3 runs (22 atoms, 120 k-points, spin-polarised): from 16 s (bands at 15 k-points) to 28 s (bands at 84 k-points) on 16 vCPUs (AMD EPYC), summing to 61 s.", "PBEsol+U DFPT permittivity and Born charges with their ground state (22 atoms, 45 k-points, further k-points of its own for the field's response, spin-polarised): 51 s on 16 vCPUs (AMD EPYC).", "phonopy, phonon spectrum and thermal properties from given force constants (11 atoms): 4 s on 4 vCPUs (AMD EPYC).", "phonopy, phonon spectrum and thermal properties from given force constants (11 atoms): 37 s on 1 vCPU (Intel Xeon).", "phonopy, phonon density of states from given force constants (11 atoms): 14 s on 1 vCPU (Intel Xeon).", "phonopy, phonon dispersion from given force constants (11 atoms): 1 s on 1 vCPU (Intel Xeon).", "Together these used 22 vCPU-hours."]}}